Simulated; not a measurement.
{"formula": "CeMgPa2O8", "space_group": "I-4m2", "property": "effective masses", "method": {"name": "r²SCAN without spin–orbit coupling or phonons, as the bare bands' conductivity masses, averaged over each edge's carriers at 300 K", "program": "The DFT code and BoltzTraP2 26.3.1"}, "notes": ["A carrier's mass is the harmonic mean over directions.", "The distance to the next band is the least at one k-point, among the states within 0.1 eV of the edge.", "In reality an actinide's 5f bands are much changed by spin–orbit coupling and by correlation, which are left out, so the figures for any edge that is made of them are only a rough guide.", "The remaining notes are on the crystal's structure and ground state.", "Few compounds of Pa have been made, so a missing competing phase is likelier than usual.", "Where empty 5f levels set the gap, that in r²SCAN can be far narrower than a hybrid functional's, and we haven't tested it against measurement."], "caution": "Some of these results are doubtful; see the notes after them.", "values": {"electron_mass_mₑ": 19, "electron_masses_by_direction_mₑ": {"in the ab plane": 15, "along c": 35}, "electron_density_of_states_mass_mₑ": 21, "effective_density_of_conduction_states_at_300_K_per_cm3": 2.4e+21, "conduction_bottom_at": "Γ", "distance_to_the_next_conduction_band_eV": 0.0, "hole_mass_mₑ": 1.9, "hole_masses_by_direction_mₑ": {"in the ab plane": 1.7, "along c": 2.5}, "hole_density_of_states_mass_mₑ": 3.2, "effective_density_of_valence_states_at_300_K_per_cm3": 1.4e+20, "valence_top_at": "Γ", "distance_to_the_next_valence_band_eV": 0.12}, "structure": {"cell": {"a": 5.328, "c": 10.637}, "sites": [["Ce", "2a", 0, 0, 0], ["Mg", "2c", 0, 0.5, 0.25], ["Pa", "2b", 0, 0, 0.5], ["Pa", "2d", 0, 0.5, 0.75], ["O", "16j", 0.2427, 0.2489, 0.6255]], "relaxed_in": "r²SCAN", "starting_structure": "a calculated one from the Alexandria database"}, "ground_state": {"method": "r²SCAN", "program": "dft", "energy_above_hull_meV_per_atom": 2, "magnetic_order": "none"}, "notes_on_the_results": {"notes": ["The conduction band may be cerium's 4f, which r²SCAN misplaces."], "on_the_method": {"known_error": "We have no test on bands as narrow as its electrons', whose masses depend strongly on the functional, and whose real carriers often hop as small polarons."}}, "run_times": {"this_property": ["r²SCAN single point with band energies (12 atoms, 75 k-points, bands at 46 k-points): 10 s on 4 vCPUs (AMD EPYC).", "r²SCAN single point with band energies, 4 runs (12 atoms, 75 k-points): from 15 s (bands at 224 k-points) to 25 s (bands at 249 k-points) on 16 vCPUs (Intel Xeon), summing to 83 s.", "BoltzTraP2, band interpolation and Boltzmann transport (12 atoms, 10 bands, 495 irreducible k-points): 9 s on 4 vCPUs (AMD EPYC).", "Together these used 23 vCPU-minutes."]}}